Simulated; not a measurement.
{"formula": "Sr2ScGaS5", "space_group": "Cmc2_1", "property": "piezoelectric response", "method": {"name": "r²SCAN, from the Berry phases and stresses of strained cells, the Born charges and the vibrations at Γ, at 0 K", "program": "dft", "known_error": "In our tests of r²SCAN on three crystals like wurtzite, d₃₃ was 2 to 20% from the measured one, and a soft crystal's coefficients, or those whose electrons' and atoms' parts largely cancel, can be much further off."}, "notes": ["The coefficients are the independent ones of one domain, in Voigt's notation, with x along a and y in the plane of a and b. e is for a held strain, and d for a free crystal. Both change sign in the inverted crystal.", "The remaining notes are on the crystal's structure and ground state.", "The gap in r²SCAN is typically 20 to 30% too narrow, by our tests."], "structure": {"cell": {"a": 3.861, "b": 17.436, "c": 12.265}, "sites": [["Sr", "4a", 0, 0.1177, 0], ["Sr", "4a", 0, 0.1299, 0.3634], ["Sc", "4a", 0, 0.2101, 0.6566], ["Ga", "4a", 0, 0.4404, 0.2476], ["S", "4a", 0, 0.0502, 0.6421], ["S", "4a", 0, 0.2919, 0.0191], ["S", "4a", 0, 0.3131, 0.3046], ["S", "4a", 0, 0.3509, 0.678], ["S", "4a", 0, 0.4989, 0.9062]], "relaxed_in": "r²SCAN", "starting_structure": "a calculated one from the Alexandria database"}, "values": {"largest_longitudinal_e_C_per_m2": 0.17, "largest_longitudinal_d_pC_per_N": 2.0, "largest_shear_d_pC_per_N": 5.0, "size_of_hydrostatic_d_pC_per_N": 2.7, "largest_longitudinal_g_mV_m_per_N": 17.5, "largest_thickness_coupling_k2_percent": 0.2, "largest_shear_thickness_coupling_k2_percent": 0.5, "largest_clamped_film_e31f_C_per_m2": 0.22, "largest_harvesting_figure_GPa": 0.43, "e_C_per_m2": {"e15": 0.15, "e24": -0.05, "e31": 0.11, "e32": 0.25, "e33": 0.04}, "d_pC_per_N": {"d15": 3.8, "d24": -2.0, "d31": 0.4, "d32": 4.4, "d33": -2.0}, "elastic_constants_GPa": {"C11": 124, "C12": 28.2, "C13": 31.1, "C22": 72.7, "C23": 41.3, "C33": 74.3, "C44": 25.9, "C55": 40.7, "C66": 34.7}}, "ground_state": {"method": "r²SCAN", "program": "dft", "energy_above_hull_meV_per_atom": 13, "magnetic_order": "none"}, "notes_on_the_results": {"notes": ["The longitudinal e is largest in size along (x, y, z) = (0.79, 0.00, 0.61), at +0.17 C/m². Of that, +0.25 comes from the electrons with the atoms held, and −0.08 from the atoms' shifts, to which the vibration at 233 cm⁻¹ (79% S and 20% Sc, by kinetic energy) gives −0.24.", "A plate's most nearly longitudinal thickness vibration has a coupling k² of up to 0.2%, with the plate's normal along (x, y, z) = (0.73, 0.00, 0.69). Along it, the static permittivity with the cell held is 13.7, and the stiffness against stretching is 107 GPa. A shear thickness vibration's k² is up to 0.5%, with the normal along a. Its motion is along (x, y, z) = (0.00, 0.00, 1.00), with an e of 0.15 C/m² in size and a stiffness at zero field of 40.7 GPa. The static permittivity along that normal is 14.4.", "In a film that its substrate holds in the plane, the transverse coefficient e₃₁,f, which is the charge on its faces for a stretch in the plane, is up to 0.22 C/m² in size, with the film's normal along c. With that normal, e₃₁,f is +0.22 C/m² for a stretch along (x, y, z) = (0.00, 1.00, 0.00), against +0.09 for one across that. Of the +0.22, −0.07 comes from the electrons with the atoms held, and +0.29 from the atoms' shifts, to which the vibration at 57 cm⁻¹ (40% Sr, 35% S and 15% Ga, by kinetic energy) gives +0.17. The harvesting figure e₃₁,f²/ε is up to 0.43 GPa, with the normal along c, where the film's relative permittivity is 12.9.", "In size, the largest longitudinal d is 2.0 pC/N, along c. The largest voltage coefficient g of a plate with electrodes on its faces, which is d over the free crystal's permittivity, both along its normal, is 17.5 mV m/N, along c. The largest shear coefficient of any cut is 5.0 pC/N in size, with the field along (x, y, z) = (0.67, 0.00, 0.74), and the shear in the plane normal to the field. The hydrostatic coefficient, which is the polarisation that an equal pressure on all sides gives, is 2.7 pC/N in size. The least principal strain coefficient for a field along the polar axis is too unsure to count as a result, since a small error in the forces would change it by more than a quarter. The smaller entries of d are as uncertain, though the largest is firm.", "Those oversensitive figures came out as follows: the least principal strain coefficient −2.0 pC/N."]}, "run_times": {"this_property": ["r²SCAN DFPT Γ-point phonons, permittivity and Born charges with their ground state (18 atoms, 40 k-points, further k-points of its own for the field's response): 88 s on 16 vCPUs (AMD EPYC).", "r²SCAN single point with Berry-phase polarisation (18 atoms, 98 k-points): 54 s on 4 vCPUs (AMD EPYC).", "r²SCAN single point with Berry-phase polarisation, 6 runs (18 atoms, 98 k-points): 15 to 25 s each on 16 vCPUs (AMD EPYC), summing to 1.9 min.", "Together these used 57 vCPU-minutes."]}}